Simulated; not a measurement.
{"formula": "Cs3SbS4", "space_group": "Pnma", "property": "refractive index and optical absorption", "method": {"name": "r²SCAN+rVV10 by independent particles, moved to HSE06's gap, without excitons, local fields, phonons or spin–orbit coupling", "program": "dft", "known_error": "In our tests on 54 crystals with direct gaps over 1.2 eV, it missed the refractive index measured below the gap by 3% on average, while Abbe numbers were about a quarter too high, and absorption near the edge was often only half the measured."}, "notes": ["If p, d or f levels of Sb form a band edge, spin–orbit coupling mixes them, which can brighten a weak or forbidden transition, though not one that parity forbids.", "The onsets share the error of HSE06's gap. In our tests on 150 semiconductors to which it gave 1 to 4 eV, HSE06 missed the measured gap by 0.3 eV on average, and was up to about 1 eV too narrow in ionic ones.", "The remaining notes are on the crystal's structure and ground state.", "The gap in r²SCAN+rVV10 is typically 20 to 30% too narrow, by our tests."], "caution": "The crystal's structure or ground state is in some doubt; see the notes after the results.", "structure": {"cell": {"a": 9.886, "b": 11.59, "c": 9.983}, "sites": [["Cs", "4c", 0.1503, 0.25, 0.0889], ["Cs", "8d", 0.0461, 0.5403, 0.2973], ["Sb", "4c", 0.2253, 0.25, 0.5208], ["S", "4c", 0.0081, 0.25, 0.4247], ["S", "4c", 0.2026, 0.25, 0.7541], ["S", "8d", 0.1606, 0.5823, 0.9572]], "relaxed_in": "r²SCAN+rVV10", "starting_structure": "a measured one from the Crystallography Open Database"}, "values": {"refractive_index_at_long_wavelengths": 1.97, "electronic_permittivity": 3.87, "refractive_index_at_589_nm": 2.04, "refractive_index_at_589_nm_by_polarisation": {"along a": 2.05, "along b": 2.05, "along c": 2.03}, "birefringence_at_long_wavelengths": 0.014, "birefringence_at_589_nm": 0.019, "abbe_number": 17, "onset_of_direct_absorption_at_1_per_μm_eV": 3.63, "onset_above_band_gap_eV": 0.21, "onset_of_direct_absorption_at_10_per_μm_eV": 3.78, "direct_absorption_at_589_nm_per_μm": 0, "efficiency_of_an_ideal_solar_cell_0.5_μm_thick_by_direct_absorption_percent": 0.8}, "ground_state": {"method": "r²SCAN+rVV10", "program": "dft", "energy_above_hull_meV_per_atom": 0, "magnetic_order": "none"}, "notes_on_the_results": {"notes": ["Every transition is moved up by 0.73 eV, which makes the least direct gap 3.42 eV, as in HSE06. That is also its band gap.", "The transition across r²SCAN+rVV10's least direct gap, at Γ, is weak: its Kane energy 2|p|²/m is 0.03 eV, as a mean over polarisations (0.00 along a, 0.08 along b and 0.00 along c). The first transition at that point whose mean Kane energy is 1 eV or more lies 0.23 eV higher.", "The polarisations' onsets lie close together: their spread, from where one reaches 1 per μm to where all do, is 0.04 eV.", "Up to 10 eV, the mean ε₂, smoothed by 0.1 eV, has peaks of 2.4 at 4.1 eV, 4.9 at 5.9 eV, 7.5 at 6.8 eV and 6.0 at 8.4 eV.", "The remaining notes are on the crystal's structure and ground state.", "Learned potentials relaxed some other structures of this formula and put them higher, and DFT didn't calculate them, so one may still be lower."]}, "run_times": {"this_property": ["HSE06 single point with band energies (32 atoms, 4 k-points, bands at 4 k-points): 25 s on 32 vCPUs (AMD EPYC).", "r²SCAN+rVV10 single point with independent-particle optics (32 atoms, 3×3×3 k-mesh, 325 bands, k·p interpolation between the k-points): 53 s on 16 vCPUs (AMD EPYC).", "r²SCAN+rVV10 single point with independent-particle optics (32 atoms, 3×3×3 k-mesh, 1 k-point for the optics, 77 empty bands): 39 s on 16 vCPUs (AMD EPYC).", "Together these used 38 vCPU-minutes."]}}